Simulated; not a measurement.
{"formula": "Sc6SbS4", "space_group": "Cmcm", "property": "core-level shift in X-ray photoemission", "of": {"line": "Sb 3d", "reference": "antimony, in space group 166"}, "method": {"name": "r²SCAN without spin–orbit coupling, with a core electron lifted to the Fermi level on one atom in a supercell of 110 atoms, and the valence electrons relaxed (ΔSCF). Our own script subtracts the reference crystal's result", "program": "VASP 6.6.1", "known_error": "In our tests on 43 lines of metals it missed the measured shifts by 0.3 eV on average, and Pd's and Pt's in intermetallics were about 0.6 too high."}, "notes": ["A positive shift is a higher binding energy than the reference's. The initial-state part is from the level's depth in the ground state, and the screening part is positive where the hole is screened less well than in the reference. Satellites, vibrations and surfaces are left out.", "The level's depth is from the crystal's own cell, and the screening part from two runs of the supercell with the same settings, with the hole and without. There the hole's atom is a species of its own, and the others may have softer PAW files.", "The reference was calculated at its measured structure."], "values": {"binding_energy_from_the_fermi_level_eV": 527.77, "binding_energy_shift_eV": -0.43, "initial_state_part_eV": -0.62, "screening_part_eV": 0.2, "counted_from": "the Fermi level", "reference_counted_from": "the Fermi level"}, "structure": {"cell": {"a": 3.77, "b": 12.114, "c": 18.675}, "sites": [["Sc", "4a", 0, 0, 0], ["Sc", "4c", 0, 0.1518, 0.25], ["Sc", "8f", 0, 0.2738, 0.5848], ["Sc", "8f", 0, 0.4595, 0.1596], ["Sb", "4c", 0, 0.8327, 0.25], ["S", "8f", 0, 0.0916, 0.1227], ["S", "8f", 0, 0.3615, 0.0409]], "relaxed_in": "r²SCAN", "starting_structure": "a calculated one from the Alexandria database"}, "ground_state": {"method": "r²SCAN", "program": "our DFT code", "energy_above_hull_meV_per_atom": 20, "magnetic_order": "none"}, "run_times": {"this_property": ["VASP, r²SCAN ground state with its core levels, 2 runs: 48 s (2 atoms, 3,584 k-points) and 19 min (22 atoms, 216 k-points) on 16 vCPUs (AMD EPYC).", "VASP, r²SCAN ΔSCF core-level binding energy from a ground state and a core-hole run, 2 runs: 2.2 min (32 atoms, 3×3×3 k-mesh) and 53 min (110 atoms, 16 k-points) on 16 vCPUs (AMD EPYC).", "Together these used 20 vCPU-hours.", "Its runs, timed or not, include those on its reference."]}}